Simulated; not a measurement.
{"material": "amorphous Hf₅₆Ta₂₇Al₁₇ oxide", "family": "amorphous high-κ oxides", "design": {"base": "Hf", "second": "Ta", "second_percent": 27, "third": "Al", "third_percent": 17, "fourth": null, "fourth_percent": 0, "nitrogen": 0}, "nominal_atomic_percent": {"Al": 5.57, "Hf": 18.36, "O": 67.21, "Ta": 8.85}, "method": "One cell of this glass, which learned potentials quenched from the melt and DFT then relaxed. One cell's values scatter about the glass's. Springs kept the hot anions from pairing. So fast a quench leaves more disorder than a real glass has, and the composition may really crystallise or unmix. VASP then calculated the cells in r²SCAN+rVV10 at one k-point, without spin. A cell counts as relaxed if no force is over 0.15 eV/Å. A learned potential proposes how the ions follow a strain or a field, and directions in which it slides are pinned. That can leave one cell's modulus a fifth too high. The moduli are Voigt's averages, an upper bound. Neighbours are counted within 1.32 times the cation's usual distance to its three nearest anions, and their means are over the cations. The mean bond length averages each kind of bond's median. The formation energy is from the elements' crystals and molecules, whose runs had their own cutoff and k-meshes, with no correction. The electrons' responses are plain r²SCAN's. The spectrum is of independent electrons on a finer mesh, with the empty bands raised by HSE06's shift. Tauc's line is fitted where α is 30,000 to 200,000 per cm, and no gap is given where it ends well below the cells' lowest transitions. The index is at 633 nm, from ε∞ in a finite field, with that spectrum's dispersion.", "check_against_measurements": {"summary": "Against measurements on dense films and bulk glasses of oxides and oxynitrides, this method's mean error, and its root-mean-square error in a change, were: density 1% low and 5% (45 cases); Young's modulus 18% low and 21% (29 cases); index 1% high and 3% (34 cases); dielectric constant κ 3% low and 37% (76 cases); Tauc gap 13% low and 23% (31 cases, and 1 with no value). Over amorphous materials of all sorts, they were 1% high and 2% for 50 bond lengths, and 1% high and 13% for 53 coordination numbers. No formation energy or thermal conductivity was compared.", "properties": {"density": {"bar": "met", "least_change_taken_as_resolved": "12%"}, "Young's modulus": {"bar": "missed, with an error in a change of 21% (23% among films), against a bar of 11% and 64% for predicting no change", "least_change_taken_as_resolved": "26%"}, "refractive index": {"bar": "missed, with an error in a change of 4.1% among films, against a bar of 3.5% and 19% for predicting no change", "least_change_taken_as_resolved": "7%"}, "dielectric constant κ": {"bar": "missed, with an error in a change of 37% (45% among films), against a bar of 15% and 90% for predicting no change", "least_change_taken_as_resolved": "57%"}, "Tauc gap": {"bar": "missed, with an error in a change of 23%, against a bar of 9% and 39% for predicting no change", "least_change_taken_as_resolved": "26%"}, "mean bond length": {"bar": "missed, with an error in a change of 2.7% among films, against a bar of 2% and 22% for predicting no change", "least_change_taken_as_resolved": "4%"}, "mean coordination number": {"bar": "missed, with an error in a change of 13% (15% among films), against a bar of 10% and 69% for predicting no change", "least_change_taken_as_resolved": "17%"}}}, "atoms_in_the_cell": {"Al": 6, "Hf": 18, "O": 65, "Ta": 8}, "density_g_per_cm3": 8.206, "youngs_modulus_gpa": 144.217, "mean_coordination": 5.938, "mean_bond_length_angstrom": 2.029, "formation_energy_ev_per_atom": -3.453, "static_dielectric_constant": 16.549, "refractive_index": 2.042, "tauc_gap_ev": 5.147, "bulk_modulus_gpa": 124.228, "shear_modulus_gpa": 55.191, "electronic_dielectric_constant": 4.041, "hse06_gap_between_levels_at_gamma_ev": 4.723, "failures": [], "structure_from_the_learned_potential": {"cubic_cell_side_angstrom": 10.611, "positions_angstrom": {"Al": [[4.215, 7.165, 10.168], [4.798, 10.067, 2.292], [2.381, 9.29, 10.068], [3.255, 7.451, 2.262], [10.202, 0.278, 2.989], [10.093, 6.211, 6.806]], "Hf": [[3.038, 8.678, 7.148], [3.162, 4.486, 0.331], [7.662, 0.699, 1.329], [7.37, 4.391, 7.148], [6.666, 3.168, 9.943], [7.438, 6.218, 0.159], [10.396, 9.553, 7.621], [0.819, 8.154, 4.576], [4.894, 1.264, 6.84], [7.895, 8.401, 2.924], [4.019, 5.984, 5.484], [1.552, 0.959, 5.191], [4.106, 1.382, 0.223], [10.481, 3.659, 5.162], [0.07, 5.931, 2.351], [9.913, 8.681, 0.162], [5.474, 5.234, 2.688], [9.819, 2.308, 7.946]], "O": [[6.664, 6.82, 2.369], [0.737, 2.315, 6.502], [2.62, 0.446, 9.843], [2.033, 4.145, 9.169], [5.974, 7.601, 10.152], [10.023, 4.027, 3.167], [3.912, 5.663, 9.286], [8.15, 1.765, 3.077], [1.436, 9.89, 6.24], [6.737, 5.01, 8.98], [8.539, 2.987, 5.591], [2.443, 7.437, 5.614], [7.045, 4.186, 3.48], [0.561, 6.235, 8.258], [6.536, 1.017, 5.619], [10.246, 7.995, 6.266], [4.163, 3.7, 1.955], [4.531, 3.2, 9.866], [0.988, 10.032, 3.736], [7.862, 2.667, 8.359], [4.531, 4.056, 4.421], [6.597, 4.505, 0.938], [1.497, 8.872, 8.557], [5.366, 0.682, 8.8], [0.897, 9.911, 0.406], [6.564, 10.015, 2.508], [7.059, 8.117, 4.849], [2.364, 2.457, 0.626], [9.731, 4.32, 7.199], [1.278, 4.899, 0.949], [10.576, 3.01, 9.74], [4.806, 10.03, 0.477], [2.903, 4.758, 6.542], [10.342, 1.518, 4.355], [9.221, 0.533, 6.758], [6.715, 8.89, 7.772], [6.049, 1.736, 0.703], [8.308, 2.614, 0.616], [4.181, 6.119, 1.167], [3.202, 2.146, 7.603], [4.147, 6.446, 3.6], [3.599, 1.409, 5.01], [9.19, 9.936, 1.795], [7.492, 10.211, 10.227], [0.132, 6.883, 0.409], [8.843, 5.419, 1.6], [6.082, 5.601, 5.988], [3.802, 8.919, 2.974], [1.817, 2.977, 3.974], [4.159, 10.101, 6.616], [9.773, 7.549, 3.325], [4.734, 7.457, 6.706], [9.341, 8.599, 8.931], [3.978, 8.654, 9.026], [10.566, 0.656, 8.947], [9.039, 5.367, 9.744], [0.036, 1.398, 1.609], [1.648, 7.04, 2.986], [0.148, 5.649, 5.194], [8.237, 6.365, 6.979], [5.464, 3.36, 7.315], [8.816, 10.067, 4.202], [8.259, 7.888, 0.906], [2.868, 7.961, 0.513], [4.038, 1.103, 2.362]], "Ta": [[0.256, 5.199, 9.749], [6.701, 7.464, 6.482], [5.949, 9.532, 9.431], [3.589, 2.697, 3.56], [8.326, 3.675, 2.282], [3.586, 3.899, 8.035], [0.903, 1.358, 10.593], [8.304, 1.053, 5.094]]}}, "structure_relaxed_by_dft": {"cubic_cell_side_angstrom": 10.586, "positions_angstrom": {"Al": [[4.209, 7.152, 10.142], [4.804, 10.039, 2.297], [2.371, 9.267, 10.05], [3.257, 7.433, 2.262], [10.175, 0.276, 2.99], [10.067, 6.194, 6.769]], "Hf": [[3.025, 8.654, 7.137], [3.154, 4.481, 0.342], [7.665, 0.704, 1.314], [7.36, 4.388, 7.112], [6.645, 3.154, 9.899], [7.41, 6.199, 0.167], [10.364, 9.53, 7.6], [0.817, 8.139, 4.555], [4.877, 1.269, 6.833], [7.882, 8.382, 2.905], [3.989, 5.971, 5.476], [1.557, 0.951, 5.182], [4.098, 1.387, 0.23], [10.464, 3.642, 5.141], [0.069, 5.901, 2.386], [9.884, 8.663, 0.154], [5.471, 5.208, 2.697], [9.794, 2.295, 7.925]], "O": [[6.655, 6.789, 2.345], [0.729, 2.302, 6.493], [2.611, 0.449, 9.824], [2.026, 4.143, 9.167], [5.964, 7.596, 10.13], [9.992, 4.0, 3.153], [3.909, 5.654, 9.252], [8.127, 1.76, 3.066], [1.428, 9.862, 6.231], [6.708, 5.001, 8.955], [8.509, 2.976, 5.579], [2.426, 7.408, 5.609], [7.035, 4.174, 3.488], [0.549, 6.213, 8.23], [6.506, 1.011, 5.601], [10.215, 7.97, 6.24], [4.172, 3.679, 1.945], [4.514, 3.197, 9.842], [1.006, 10.027, 3.721], [7.841, 2.668, 8.321], [4.51, 4.052, 4.413], [6.602, 4.466, 0.952], [1.484, 8.846, 8.547], [5.352, 0.705, 8.794], [0.901, 9.889, 0.421], [6.566, 9.998, 2.5], [7.038, 8.107, 4.819], [2.357, 2.455, 0.65], [9.703, 4.319, 7.151], [1.277, 4.889, 0.972], [10.554, 3.004, 9.708], [4.808, 10.005, 0.484], [2.865, 4.739, 6.526], [10.315, 1.52, 4.357], [9.187, 0.529, 6.747], [6.697, 8.88, 7.746], [6.043, 1.726, 0.694], [8.295, 2.601, 0.583], [4.195, 6.103, 1.159], [3.179, 2.136, 7.592], [4.134, 6.425, 3.591], [3.594, 1.416, 5.013], [9.172, 9.904, 1.788], [7.509, 10.184, 10.186], [0.129, 6.867, 0.412], [8.832, 5.418, 1.603], [6.058, 5.586, 5.963], [3.803, 8.897, 2.983], [1.798, 2.974, 3.973], [4.149, 10.08, 6.607], [9.754, 7.546, 3.306], [4.713, 7.432, 6.706], [9.318, 8.549, 8.893], [3.97, 8.65, 9.012], [10.53, 0.645, 8.93], [9.002, 5.33, 9.726], [10.585, 1.397, 1.607], [1.651, 7.025, 2.98], [0.141, 5.646, 5.13], [8.214, 6.349, 6.955], [5.447, 3.355, 7.304], [8.826, 10.04, 4.185], [8.239, 7.869, 0.894], [2.866, 7.94, 0.519], [4.044, 1.095, 2.369]], "Ta": [[0.253, 5.199, 9.742], [6.678, 7.453, 6.457], [5.943, 9.516, 9.412], [3.575, 2.685, 3.547], [8.294, 3.67, 2.251], [3.576, 3.897, 8.02], [0.898, 1.353, 10.576], [8.277, 1.054, 5.074]]}}, "run_times": ["melt and quench on the learned potential PET-MAD-S 1.6 (with VASP's single points, to correct its pressure), 6 runs (97 to 98 atoms): 3,229 to 3,578 s each on 4 vCPUs (Intel Xeon).", "r²SCAN+rVV10 relaxation in VASP, 6 runs (97 to 98 atoms): 219 to 1,880 s each on 16 vCPUs (AMD EPYC, Intel Xeon).", "r²SCAN response to a field in VASP, 4 runs (97 to 98 atoms): 876 to 1,807 s each on 16 vCPUs (AMD EPYC, Intel Xeon).", "r²SCAN+rVV10 force constants in VASP, 4 runs (97 to 98 atoms): 476 to 848 s each on 16 vCPUs (AMD EPYC, Intel Xeon).", "r²SCAN+rVV10 elastic constants in VASP, 6 runs (97 to 98 atoms): 1,050 to 1,612 s each on 16 vCPUs (AMD EPYC).", "HSE06 levels in VASP, 4 runs (97 to 98 atoms): 165 to 293 s each on 16 vCPUs (AMD EPYC, Intel Xeon).", "r²SCAN optical spectrum in VASP, 4 runs (97 to 98 atoms): 483 to 753 s each on 16 vCPUs (AMD EPYC)."]}